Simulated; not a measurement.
{"formula": "Cu2MgF6", "space_group": "Pnnm", "property": "band gap and magnetic moments under pressure", "method": {"name": "r²SCAN, from cells of slightly less and more volume with the shape and atoms relaxed, at 0 K", "program": "dft", "known_error": "In our tests of r²SCAN on nine mostly stiff crystals without moments, the gap's dE/d ln V was on average 1.0 eV from the measured one and its dE/dP 7 meV per GPa, though a soft crystal's error per GPa can be many times that, and those tests say nothing of a magnet's slopes."}, "notes": ["The remaining notes are on the crystal's structure and ground state.", "r²SCAN can choose the wrong magnetic order, or give one to a crystal that really has none."], "caution": "The crystal's structure or ground state is in some doubt; see the notes after the results.", "structure": {"cell": {"a": 4.578, "b": 5.567, "c": 8.366}, "sites": [["Cu", "4e", 0, 0, 0.181], ["Mg", "2c", 0, 0.5, 0], ["F", "4g", 0.1855, 0.1673, 0], ["F", "8h", 0.2487, 0.1403, 0.3335]], "relaxed_in": "r²SCAN", "starting_structure": "a calculated one from the Alexandria database"}, "values": {"gap_slope_with_pressure_meV_per_GPa": -50.2, "gap_slope_with_log_volume_eV": 2.6, "least_direct_gap_slope_with_log_volume_eV": 2.5, "log_moment_slope_with_log_volume": 0.02, "hydrostatic_bulk_modulus_GPa": 51.7}, "ground_state": {"method": "r²SCAN", "program": "dft", "energy_above_hull_meV_per_atom": 51, "band_gap_eV": 1.43, "magnetic_order": "antiferromagnetic"}, "notes_on_the_results": {"notes": ["With 2% less and more volume (steps of 0.02 in ln V), and the shape and atoms relaxed, in the same magnetic order, the pressure changes by +1.09 and −0.98 GPa, which is a bulk modulus of 51.7 GPa. Each 1% of volume changes a by 0.67%, b by 0.32% and c by 0.01%.", "The r²SCAN gap changes by −53 meV when squeezed and by +51 meV when stretched, so dE/d ln V is 2.60 eV and dE/dP is −50.2 meV per GPa.", "The least direct gap changes by −51 meV when squeezed and by +49 meV when stretched, so its dE/d ln V is 2.50 eV and its dE/dP is −48.3 meV per GPa.", "The integral of the spin density's size, which is 0.23 μB per atom, changes by −0.04% when squeezed and by +0.04% when stretched, so d ln m/d ln V is 0.02.", "The remaining notes are on the crystal's structure and ground state.", "Without a U, the gap in r²SCAN of a compound with moments on an open d shell can be several times too narrow."]}, "run_times": {"this_property": ["r²SCAN relaxation in a fixed cell, 6 runs (18 atoms, 180 k-points, spin-polarised): from 23 s (1 step) to 50 s (4 steps) on 16 vCPUs (AMD EPYC), summing to 3.6 min.", "r²SCAN single point with band energies, 3 runs (18 atoms, 180 k-points, bands at 55 k-points, spin-polarised): 20 to 25 s each on 16 vCPUs (AMD EPYC), summing to 68 s.", "Together these used 75 vCPU-minutes."]}}